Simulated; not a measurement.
{"formula": "RbAl(NH2)4", "space_group": "P4/n", "property": "one free layer's structure and bands, and the energy to peel it off the crystal", "method": {"name": "r²SCAN+rVV10, with HSE06 for the gap that is marked so", "program": "dft", "known_error": "In our tests its exfoliation energies lay within the wide scatter of measurements for three crystals and 35% under the one measurement for a fourth, the gaps of 11 monolayers were on average a fifth narrower than tunnelling spectra give on a substrate (which itself narrows them), and the ionisation energies of three dichalcogenides were within 0.15 eV of the usual values on a substrate, so that with the narrow gaps their affinities came out 0.4 to 0.6 eV too large, while wide-gap BN's ionisation energy was 1.5 eV too small. Those tests were all without HSE06."}, "notes": ["The layers touch through hydrogen atoms and may be held by hydrogen bonds, which hold none of the crystals in our tests.", "Here k is in the reciprocal vectors of the layer's cell.", "The layer's values leave out spin–orbit coupling.", "The shortest contact between the crystal's layers is H–H.", "The layer was relaxed with about 14 Å of vacuum between its images, keeping its symmetry, and wasn't tested for distortions or unstable vibrations. Its cell is converged to about 0.3% by its stress, with any steps made between relaxations in fixed cells.", "The space group and the ground state are the bulk crystal's, as are the sizes of the errors in the later notes, though their warnings about the method hold for the layer too.", "The remaining notes are on the crystal's structure and ground state.", "The gap in r²SCAN+rVV10 is typically 20 to 30% too narrow, by our tests."], "caution": "Some of these results are doubtful; see the notes after them.", "structure": {"free_layer": {"layer_group_in_its_standard_setting": "p4/n", "cell": {"a": 7.141, "b": 7.141, "gamma": 90.0}, "columns": ["element", "x", "y", "height_Å"], "atoms": [["Rb", 0.5, 0.5, -1.183], ["Rb", 0.0, 0.0, 1.183], ["Al", 0.0, 0.5, 0.0], ["Al", 0.5, 0.0, 0.0], ["N", 0.101, 0.3294, -1.193], ["N", 0.3294, 0.899, -1.193], ["N", 0.6706, 0.101, -1.193], ["N", 0.899, 0.6706, -1.193], ["N", 0.1706, 0.601, 1.193], ["N", 0.399, 0.1706, 1.193], ["N", 0.601, 0.8294, 1.193], ["N", 0.8294, 0.399, 1.193], ["H", 0.042, 0.3172, -2.109], ["H", 0.3172, 0.958, -2.109], ["H", 0.6828, 0.042, -2.109], ["H", 0.958, 0.6828, -2.109], ["H", 0.1712, 0.2085, -1.017], ["H", 0.2085, 0.8288, -1.017], ["H", 0.7915, 0.1712, -1.017], ["H", 0.8288, 0.7915, -1.017], ["H", 0.2915, 0.6712, 1.017], ["H", 0.3288, 0.2915, 1.017], ["H", 0.6712, 0.7085, 1.017], ["H", 0.7085, 0.3288, 1.017], ["H", 0.1828, 0.542, 2.109], ["H", 0.458, 0.1828, 2.109], ["H", 0.542, 0.8172, 2.109], ["H", 0.8172, 0.458, 2.109]], "relaxed_in": "r²SCAN+rVV10"}, "bulk_crystal": {"origin_choice": 2, "cell": {"a": 7.181, "c": 5.164}, "sites": [["Rb", "2c", 0.25, 0.25, 0.232], ["Al", "2a", 0.25, 0.75, 0], ["N", "8g", 0.0788, 0.6523, 0.2308], ["H", "8g", 0.0381, 0.4236, 0.8008], ["H", "8g", 0.0665, 0.7141, 0.4066]], "relaxed_in": "r²SCAN+rVV10", "starting_structure": "a measured one from the Crystallography Open Database"}}, "values": {"exfoliation_energy_meV_per_Å2": 18.9, "exfoliation_energy_meV_per_atom": 35, "layer_band_gap_eV": 3.64, "layer_gap_is_direct": null, "layer_least_direct_gap_eV": 3.67, "layer_least_direct_gap_at": "Γ", "layer_band_gap_hse06_eV": 4.23, "layer_ionisation_energy_eV": 4.43, "layer_electron_affinity_eV": 0.79, "layer_magnetic_order": "none", "layer_thickness_between_outermost_nuclei_Å": 4.22, "layer_strain_when_freed_percent": -0.5, "layer_spacing_in_the_crystal_Å": 5.16, "shortest_contact_between_layers_Å": 2.13}, "ground_state": {"method": "r²SCAN+rVV10", "program": "dft", "energy_above_hull_meV_per_atom": 0, "magnetic_order": "none"}, "notes_on_the_results": {"notes": ["The layer's gap comes out indirect, with its valence top at a point near k = (0.25, 0.33) and its conduction bottom at Γ, but by under 0.1 eV, too little for the method to settle.", "In HSE06, by the DFT code, at the same positions and without spin–orbit coupling, the layer's gap is 4.23 eV, direct or nearly so. The crystal's gap in HSE06 is 4.79 eV.", "The lowest empty level lies so near the vacuum's that it may be a diffuse state, which spreads out from the layer's faces. Its depth, and so the gap and the affinity, can depend much on the functional."]}, "run_times": {"this_property": ["r²SCAN+rVV10 single point, 6 runs (28 atoms, 96 k-points): 5 to 9 s each on 16 vCPUs (AMD EPYC), summing to 44 s.", "r²SCAN+rVV10 single point, 2 runs (28 atoms, 16 k-points, cell with vacuum): 16 to 18 s each on 4 vCPUs (AMD EPYC).", "r²SCAN+rVV10 relaxation in a fixed cell, 4 runs (28 atoms): from 9 s (16 k-points, cell with vacuum, 4 steps) to 22 s (96 k-points, 9 steps) on 16 vCPUs, summing to 60 s.", "r²SCAN+rVV10 single point with band energies, 2 runs (28 atoms, 16 k-points, cell with vacuum): 8 s (bands at 16 k-points) and 11 s (bands at 13 k-points) on 16 vCPUs (AMD EPYC).", "HSE06 single point with band energies (28 atoms, 9 k-points, bands at 2 k-points, cell with vacuum): 16 s on 32 vCPUs (AMD EPYC).", "HSE06 single point with band energies (28 atoms, 36 k-points, bands at 1 k-point): 18 s on 16 vCPUs (AMD EPYC).", "Together these used 48 vCPU-minutes."]}}